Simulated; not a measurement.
{"formula": "CdInAsS", "space_group": "R3m", "property": "Raman spectrum", "method": {"name": "harmonic modes at Γ, from force constants by displacements in r²SCAN+rVV10, and Born charges and Raman tensors by perturbation theory in r²SCAN, with Placzek's formula for a powder's areas at 532 nm and 300 K, off resonance", "program": "The DFT code, with our own scripts for the modes, their symmetries and their areas", "known_error": "In our tests on 40 insulators, half of 110 measured Raman lines were met within 1.4%, and nine in ten within 7%."}, "notes": ["Strongest means of largest area. Widths aren't calculated, and a narrow line may stand taller.", "Only a few kinds of bond are examined in naming a mode's motion, so it may also stretch others.", "Stability away from Γ wasn't calculated."], "caution": "Some of these results are doubtful; see the notes after them.", "values": {"lines_allowed_by_symmetry": 6, "strongest_line_cm-1": null, "strongest_line_percent_of_area": null, "strongest_line_efficiency_1e-9_per_cm_per_sr": null, "total_efficiency_1e-9_per_cm_per_sr": null, "lines": [{"frequency_cm-1": 41, "symmetry": "E", "area_percent_of_strongest": null, "kinetic_energy_and_motion": "Cd 49%, In 27%, As 16%"}, {"frequency_cm-1": 142, "symmetry": "A1", "area_percent_of_strongest": null, "kinetic_energy_and_motion": "Cd 52%, In 42%"}, {"frequency_cm-1": 205, "symmetry": "A1", "area_percent_of_strongest": null, "kinetic_energy_and_motion": "As 73%"}, {"frequency_cm-1": 215, "symmetry": "E", "area_percent_of_strongest": null, "kinetic_energy_and_motion": "S 77%, Cd 17%"}, {"frequency_cm-1": 230, "symmetry": "E", "area_percent_of_strongest": null, "kinetic_energy_and_motion": "As 59%, In 35%; stretches In–As"}, {"frequency_cm-1": 278, "symmetry": "A1", "area_percent_of_strongest": null, "kinetic_energy_and_motion": "S 85%; stretches In–S"}], "optical_modes_by_where_symmetry_allows_them": {"Raman and infrared": "3A1 + 3E"}, "mean_electronic_permittivity": 8.55}, "structure": {"cell": {"a": 4.232, "c": 20.628}, "sites": [["Cd", "3a", 0, 0, 0], ["In", "3a", 0, 0, 0.4981], ["As", "3a", 0, 0, 0.8733], ["S", "3a", 0, 0, 0.3753]], "relaxed_in": "r²SCAN+rVV10", "starting_structure": "a calculated one, made by putting other elements into a structure from the Materials Project or the Crystallography Open Database and relaxing it with the learned potential PET-OMat"}, "ground_state": {"method": "r²SCAN+rVV10", "program": "dft", "energy_above_hull_meV_per_atom": 20, "magnetic_order": "none"}, "notes_on_the_results": {"notes": ["In r²SCAN+rVV10 the least direct gap is only 0.53 eV, under our limit of 0.7 eV, below which a response of third order depends strongly on the gap, and may not be converged. So the lines' areas are unsettled, and nothing that rests on them counts as a value.", "Its lines under 50 cm⁻¹ aren't counted among the strongest, in the shares or in the efficiencies. They lie close to the laser's own line, and their areas go nearly as the inverse square of an unsure frequency. As calculated, and in percent of the strongest line above 50 cm⁻¹, the area is 2 at 41 cm⁻¹.", "By the unsettled areas, the line of largest area above 50 cm⁻¹, at 230 cm⁻¹ and of symmetry E, has an efficiency of 5156 × 10⁻⁹ per cm and steradian, and 45% of the area of all the transverse lines above 50 cm⁻¹. Together, they have 11386 × 10⁻⁹ per cm and steradian.", "The line at 142 cm⁻¹ is 81% as strong as the strongest, so a small error could make them change places.", "With a least direct gap of only 0.53 eV in r²SCAN+rVV10, the Raman strengths are rough, and in our test a gap of 1.2 eV gave ZnO the wrong strongest line. They grow fast as a gap narrows, so any error in the gap shows in them, and a laser of 2.33 eV that is near the real gap, or above it, gives other strengths, by resonance.", "Polar modes are given at their transverse frequencies, with only the Raman area that is scattered within about 15 cm⁻¹ of those. Their longitudinal and oblique waves scatter at other frequencies, up to 314 cm⁻¹, and are left out of the lines, the total and the shares.", "The remaining notes are on the crystal's structure and ground state.", "At its size, the gap in r²SCAN+rVV10 is typically 20 to 40% too narrow, by our tests, and can be under half the real one."]}, "run_times": {"this_property": ["r²SCAN+rVV10 finite-difference Γ-point phonons with their ground state (4 atoms, 392 k-points): 17 s on 16 vCPUs (AMD EPYC).", "r²SCAN DFPT permittivity and Born charges with their ground state (4 atoms, 392 k-points, further k-points of its own for the field's response): 1.8 min on 4 vCPUs (Intel Xeon 6975P-C).", "r²SCAN DFPT Raman tensors and χ⁽²⁾ with their ground state (4 atoms, 6×6×6 k-mesh, 10×10×10 k-mesh for the density and further k-points of its own for the field's response): 3.8 min on 16 vCPUs (AMD EPYC).", "Together these used 72 vCPU-minutes."]}}